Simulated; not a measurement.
{"material": "amorphous SiO₂/largely crystalline HfO₂ with an oxide layer of 75% Ba and 25% Ge", "family": "dipole layers between amorphous silica and largely crystalline hafnia", "design": {"dopant": "Ba", "codopant": "Ge", "share": 25}, "added_cations_1e14_per_cm2": {"Ba": 5.44, "Ge": 1.81}, "method": "Learned potentials made this structure. NEP89 quenched the two films, and PET-MAD relaxed them, and then, with every mass set to 25 u, melted the middle of the stack at 5000 K, held it at 3200 K for 4.5 ps, cooled it to 1400 K in 9 ps and then to 100 K, and relaxed it. r²SCAN at 500 eV (PAW, Γ point, dipole correction) then relaxed it for up to 12 steps, towards 0.12 eV/Å. Atoms tagged 0 stayed where the potentials put them, and those tagged 2 moved as one body. The undoped stacks' and crystalline oxides' values were calculated beforehand in the DFT code, with the same PAW files. A threshold shift is the vacuum step of a blank, which is the same stack with a layer of HfO₂, less this stack's.", "check_against_measurements": "This method missed its check: for six elements, differences between mean shifts were 0.32 V off, where 0.25 was allowed and predicting no change gives 0.44. That supports a large change's direction, and not its size. The other quantities are unchecked. No measured shift was compared for Ba. No measured shift was compared for Ge.", "limits": "There is no silicon channel, gate metal or fixed charge, and the layer was put at the interface by hand. The potentials have no explicit long-range electrostatics. PET-MAD's energies favour large dipoles more than r²SCAN's do, so it probably exaggerates differences between layers. The slab's free faces can set its gap. The melt's height is fixed by an assumed volume for each oxide, which the added thickness mostly repeats.", "note": "This is one small glass. Its step scatters from glass to glass by 0.6 to 1.2 V, depending on the layer, so only the mean of many is a prediction. A state's shares are as the DFT code divides it among the atoms, and another division would give other shares.", "zero_of_the_shifts": "The blank only adds HfO₂ to HfO₂, which should shift nothing, yet its vacuum step lies 0.26 ± 0.05 V from that of the stack with no layer, for an unknown cause. So the zero of these shifts is unsure by about that much, and those from the blank were mostly more negative than the measured ones.", "threshold_shift_of_all_cells_V": {"mean": -1.152, "standard_error": 0.093, "cells": 126, "mean_from_the_stack_with_no_layer": -0.889}, "r2SCAN": {"vacuum_step_hafnia_less_silica_eV": -1.268, "slab_gap_eV": 3.775, "highest_filled_state_shares": {"O": 0.94, "Si": 0.0, "Hf": 0.01, "Ba": 0.02, "Ge": 0.02}, "lowest_empty_state_shares": {"O": 0.39, "Si": 0.0, "Hf": 0.61, "Ba": 0.0, "Ge": 0.0}, "threshold_shift_V": -0.376, "largest_force_left_eV_per_angstrom": 0.062, "dopants": {"Ba": {"effective_coordination_number": 5.92, "oxygen_bond_angstrom": 2.715, "share_of_its_oxygens_on_Si": 0.52, "share_of_its_oxygens_on_Hf": 0.36}, "Ge": {"effective_coordination_number": 3.88, "oxygen_bond_angstrom": 1.765, "share_of_its_oxygens_on_Si": 0.12, "share_of_its_oxygens_on_Hf": 0.5}}, "Si_O_Si_bridges": 44, "oxygens_on_one_Si": 8, "O_O_bonds": 0}, "structure_from_the_learned_potentials": {"cell_angstrom": [10.5, 10.5, 29.0], "elements": "O Si Si O O Si Si O O Si O O Si O O O O O Si O O O O O O O O O Si O O Si O O O Si Si O O O Si O O O Si O O Si O O Si Si Si O Si O O O O Si O O Si Si Si O Si Si O O O O O O Hf O Hf Hf O O O O Hf Hf O Hf O O O O O O Hf Hf O O Hf Hf O O Hf O O Hf Hf O O O O Hf Hf O O Hf O O Hf O O O O O Hf O O Hf O Hf O Hf O O O O Hf O O O Hf O O O O Hf Ba Ba O Ge O O Ba O Ge O O O Ba O O O Ba Ba", "tags": "011101000001011010001111010101010000000011110111101000111001010111011001112211222121221112221211221122122221111211211122121212111222221211221121111111111111111111", "positions_angstrom": [[0.079, 10.281, 7.441], [6.231, 4.087, 14.162], [7.045, 5.5, 10.404], [1.253, 3.525, 9.584], [1.404, 2.57, 7.237], [6.676, 3.08, 8.885], [5.028, 10.358, 6.805], [2.867, 2.865, 5.127], [10.083, 4.404, 7.461], [9.795, 4.608, 5.85], [2.537, 8.238, 8.21], [6.731, 4.705, 9.042], [1.362, 2.436, 5.616], [9.383, 7.953, 11.379], [5.392, 2.176, 9.203], [9.0, 10.304, 5.282], [8.626, 9.254, 9.16], [5.268, 10.115, 8.385], [1.043, 3.939, 8.037], [8.203, 4.44, 5.498], [9.878, 1.1, 9.636], [5.659, 5.231, 11.24], [1.366, 1.747, 11.375], [0.773, 9.045, 9.898], [4.459, 1.349, 6.502], [3.0, 6.964, 14.437], [0.972, 0.906, 5.226], [4.467, 0.119, 10.916], [0.024, 10.211, 5.804], [3.447, 3.413, 11.031], [4.045, 9.175, 6.272], [7.97, 3.212, 11.649], [6.815, 3.069, 7.281], [0.403, 8.743, 5.282], [2.076, 5.134, 7.642], [9.358, 0.05, 8.494], [3.682, 5.298, 7.864], [0.218, 3.483, 5.089], [10.279, 6.094, 5.4], [7.656, 1.917, 5.163], [4.079, 4.904, 10.952], [1.237, 8.316, 12.532], [4.927, 7.825, 12.909], [3.024, 1.442, 9.259], [0.621, 7.326, 6.023], [3.946, 5.478, 9.442], [10.173, 10.378, 11.932], [4.558, 0.822, 9.509], [7.34, 7.028, 10.013], [2.228, 7.192, 5.812], [0.242, 8.898, 11.45], [4.264, 2.882, 5.973], [7.805, 0.562, 6.027], [8.265, 0.832, 7.572], [10.286, 1.304, 11.192], [8.239, 4.827, 11.313], [7.577, 2.608, 10.183], [6.435, 10.212, 6.023], [4.238, 3.925, 7.231], [4.132, 6.519, 13.398], [4.31, 6.599, 7.111], [1.168, 6.499, 9.979], [3.308, 7.849, 6.821], [2.316, 2.482, 10.269], [1.124, 7.698, 8.96], [7.03, 9.223, 11.352], [7.058, 3.302, 5.71], [8.087, 8.455, 10.493], [3.334, 5.835, 12.049], [5.545, 3.432, 5.094], [0.199, 7.421, 7.607], [9.374, 2.442, 11.959], [3.286, 5.732, 19.114], [5.364, 4.872, 17.709], [4.358, 3.739, 22.385], [0.476, 3.742, 23.86], [0.044, 8.852, 19.706], [6.552, 8.631, 19.909], [5.773, 5.494, 21.902], [3.244, 5.489, 22.097], [2.918, 0.238, 23.908], [1.375, 10.244, 15.434], [7.022, 1.988, 23.486], [5.2, 5.445, 19.662], [8.495, 5.489, 22.098], [7.022, 8.988, 23.486], [0.752, 5.115, 17.9], [1.841, 8.005, 19.433], [9.73, 3.808, 20.198], [8.167, 7.238, 23.909], [5.727, 3.742, 23.858], [5.771, 1.992, 21.9], [5.9, 2.193, 19.808], [1.773, 8.987, 23.487], [7.02, 3.898, 19.609], [2.16, 2.552, 16.822], [1.772, 5.488, 23.488], [4.359, 7.239, 22.387], [5.005, 10.065, 15.293], [5.388, 9.03, 18.362], [1.772, 1.988, 23.486], [0.477, 0.242, 23.859], [7.083, 0.621, 19.397], [9.61, 3.739, 22.386], [9.609, 7.241, 22.386], [0.476, 7.244, 23.862], [0.522, 1.993, 21.902], [5.04, 1.909, 17.905], [9.768, 0.282, 20.282], [1.495, 5.417, 19.724], [8.516, 5.309, 19.322], [3.245, 8.988, 22.098], [1.754, 0.322, 19.487], [8.707, 0.216, 18.237], [8.168, 0.238, 23.908], [1.864, 3.506, 19.907], [1.469, 0.539, 17.146], [10.23, 1.642, 17.986], [2.917, 7.236, 23.91], [3.244, 1.991, 22.097], [9.889, 6.899, 20.137], [8.494, 8.99, 22.098], [5.517, 0.077, 17.04], [2.918, 3.738, 23.911], [4.654, 7.524, 20.285], [9.608, 0.24, 22.384], [6.997, 6.655, 19.708], [4.347, 3.499, 16.771], [0.001, 9.545, 17.778], [4.358, 0.24, 22.385], [5.726, 0.243, 23.858], [0.523, 5.494, 21.903], [8.494, 1.99, 22.096], [5.726, 7.242, 23.861], [3.324, 9.445, 19.429], [0.523, 8.992, 21.902], [4.528, 0.288, 20.324], [8.413, 8.876, 19.112], [7.023, 5.488, 23.487], [5.773, 8.992, 21.903], [5.381, 3.086, 15.136], [4.536, 3.653, 20.33], [8.168, 3.738, 23.91], [0.553, 2.079, 19.822], [4.733, 8.199, 10.387], [4.241, 7.146, 16.703], [7.487, 0.128, 16.683], [7.893, 6.187, 15.816], [6.531, 7.246, 15.911], [3.026, 4.888, 16.298], [7.122, 9.032, 14.001], [3.26, 10.058, 17.531], [1.387, 4.218, 16.455], [0.509, 4.656, 15.072], [5.143, 5.278, 13.846], [9.021, 7.107, 14.835], [0.512, 5.73, 12.424], [6.875, 3.202, 12.867], [8.502, 5.656, 17.416], [7.515, 4.695, 14.916], [3.088, 9.994, 13.513], [0.685, 7.586, 15.794]]}, "structure_after_r2SCAN": {"cell_angstrom": [10.5, 10.5, 29.0], "elements": "O Si Si O O Si Si O O Si O O Si O O O O O Si O O O O O O O O O Si O O Si O O O Si Si O O O Si O O O Si O O Si O O Si Si Si O Si O O O O Si O O Si Si Si O Si Si O O O O O O Hf O Hf Hf O O O O Hf Hf O Hf O O O O O O Hf Hf O O Hf Hf O O Hf O O Hf Hf O O O O Hf Hf O O Hf O O Hf O O O O O Hf O O Hf O Hf O Hf O O O O Hf O O O Hf O O O O Hf Ba Ba O Ge O O Ba O Ge O O O Ba O O O Ba Ba", "tags": "011101000001011010001111010101010000000011110111101000111001010111011001112211222121221112221211221122122221111211211122121212111222221211221121111111111111111111", "positions_angstrom": [[0.079, 10.281, 7.441], [6.511, 3.992, 14.005], [7.146, 5.461, 10.37], [1.274, 3.496, 9.577], [1.404, 2.57, 7.237], [6.744, 3.069, 8.871], [5.028, 10.358, 6.805], [2.867, 2.865, 5.127], [10.083, 4.404, 7.461], [9.795, 4.608, 5.85], [2.537, 8.238, 8.21], [6.834, 4.693, 8.997], [1.362, 2.436, 5.616], [9.415, 7.953, 11.366], [5.474, 2.167, 9.255], [9.0, 10.304, 5.282], [8.709, 9.171, 9.049], [5.268, 10.115, 8.385], [1.043, 3.939, 8.037], [8.203, 4.44, 5.498], [9.918, 1.019, 9.665], [5.761, 5.117, 11.17], [1.462, 1.666, 11.317], [0.843, 8.998, 9.941], [4.459, 1.349, 6.502], [3.492, 7.102, 14.374], [0.972, 0.906, 5.226], [4.503, 0.081, 10.88], [0.024, 10.211, 5.804], [3.49, 3.38, 10.996], [4.045, 9.175, 6.272], [8.118, 3.152, 11.522], [6.815, 3.069, 7.281], [0.403, 8.743, 5.282], [2.076, 5.134, 7.642], [9.358, 0.05, 8.494], [3.682, 5.298, 7.864], [0.218, 3.483, 5.089], [10.279, 6.094, 5.4], [7.656, 1.917, 5.163], [4.168, 4.849, 10.926], [1.296, 8.205, 12.578], [5.334, 7.664, 12.657], [3.094, 1.444, 9.2], [0.621, 7.326, 6.023], [3.986, 5.462, 9.433], [10.269, 10.312, 11.979], [4.609, 0.82, 9.498], [7.419, 6.996, 10.005], [2.228, 7.192, 5.812], [0.328, 8.819, 11.492], [4.264, 2.882, 5.973], [7.805, 0.562, 6.027], [8.265, 0.832, 7.572], [10.393, 1.216, 11.2], [8.367, 4.777, 11.231], [7.755, 2.568, 10.052], [6.435, 10.212, 6.023], [4.238, 3.925, 7.231], [4.478, 6.466, 13.287], [4.31, 6.599, 7.111], [1.181, 6.448, 9.943], [3.308, 7.849, 6.821], [2.365, 2.456, 10.225], [1.137, 7.676, 8.961], [7.116, 9.307, 11.167], [7.058, 3.302, 5.71], [8.167, 8.44, 10.406], [3.508, 5.778, 12.072], [5.545, 3.432, 5.094], [0.199, 7.421, 7.607], [9.499, 2.394, 11.916], [4.026, 5.571, 18.843], [6.054, 4.787, 17.394], [5.178, 3.596, 22.06], [1.296, 3.599, 23.535], [0.808, 8.71, 19.388], [7.307, 8.492, 19.559], [6.594, 5.351, 21.578], [4.064, 5.346, 21.772], [3.738, 0.095, 23.583], [1.942, 10.279, 15.121], [7.842, 1.845, 23.161], [5.995, 5.318, 19.346], [9.315, 5.346, 21.773], [7.843, 8.845, 23.161], [1.324, 4.993, 17.706], [2.631, 7.931, 19.084], [10.495, 3.659, 19.898], [8.987, 7.094, 23.585], [6.547, 3.599, 23.533], [6.591, 1.849, 21.575], [6.698, 2.067, 19.484], [2.593, 8.844, 23.162], [7.809, 3.773, 19.226], [2.775, 2.499, 16.655], [2.592, 5.345, 23.163], [5.179, 7.096, 22.062], [5.697, 10.007, 14.97], [6.127, 8.956, 18.033], [2.592, 1.845, 23.161], [1.297, 0.099, 23.534], [7.865, 0.48, 19.108], [10.43, 3.596, 22.061], [10.429, 7.098, 22.061], [1.296, 7.1, 23.537], [1.342, 1.85, 21.577], [5.781, 1.804, 17.636], [10.553, 0.132, 19.958], [2.237, 5.286, 19.47], [9.315, 5.164, 18.924], [4.065, 8.845, 21.773], [2.529, 0.258, 19.164], [9.443, 0.07, 17.918], [8.988, 0.095, 23.584], [2.629, 3.382, 19.613], [2.154, 0.465, 16.85], [10.919, 1.529, 17.689], [3.737, 7.093, 23.585], [4.064, 1.848, 21.772], [10.696, 6.754, 19.809], [9.314, 8.847, 21.773], [6.232, 0.004, 16.705], [3.738, 3.595, 23.586], [5.481, 7.358, 19.954], [10.428, 0.097, 22.06], [7.812, 6.513, 19.342], [4.862, 3.421, 16.676], [0.757, 9.437, 17.469], [5.178, 0.097, 22.06], [6.546, 0.1, 23.534], [1.344, 5.35, 21.578], [9.315, 1.847, 21.771], [6.546, 7.099, 23.536], [4.06, 9.412, 19.078], [1.343, 8.849, 21.577], [5.323, 0.156, 20.006], [9.18, 8.725, 18.774], [7.843, 5.345, 23.162], [6.593, 8.849, 21.578], [5.732, 2.958, 14.984], [5.339, 3.516, 20.003], [8.988, 3.595, 23.585], [1.293, 1.981, 19.507], [4.857, 8.146, 10.233], [4.856, 7.051, 16.538], [8.206, -0.024, 16.373], [8.435, 5.995, 15.479], [7.163, 7.147, 15.663], [3.587, 4.838, 16.098], [7.669, 8.86, 13.731], [3.971, 9.998, 17.17], [1.965, 4.154, 16.23], [1.076, 4.493, 14.834], [5.45, 5.224, 13.793], [9.544, 6.784, 14.369], [0.547, 5.534, 12.38], [6.975, 3.104, 12.666], [9.166, 5.483, 17.013], [7.898, 4.528, 14.619], [3.67, 9.884, 13.338], [1.148, 7.666, 15.374]]}, "run_times": ["melt and quench of 2 cells with the learned potential PET-MAD, 64 runs (162 atoms): 2,371 to 5,927 s each on 4 vCPUs (AMD EPYC, Intel Xeon).", "r²SCAN relaxation, 126 runs (162 atoms): 121 to 983 s each on 16 vCPUs (AMD EPYC, Intel Xeon).", "HSE06 single point, 4 runs (162 atoms): 377 to 1,024 s each on 16 vCPUs (AMD EPYC, Intel Xeon).", "r²SCAN relaxation (162 atoms): 635 s on 16 vCPUs (AMD EPYC)."]}